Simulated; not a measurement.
{"material": "amorphous Si₇₄N₂₀C₆ at 2.203 g/cm³", "family": "covalent amorphous films", "design": {"base": "Si", "second": "C", "second_percent": 6, "third": "N", "third_percent": 20, "fourth": null, "fourth_percent": 0, "packing": 87}, "nominal_atomic_percent": {"C": 6.0, "N": 20.0, "Si": 74.0}, "method": "One cell of this glass, which learned potentials quenched from the melt and DFT then relaxed. One cell's values scatter about the glass's. Springs hindered gas molecules from forming while it was hot, and where there is Si they also hinder any O from bonding to C or H. The density is an input. So fast a quench leaves far more dangling bonds than a real film has, and the composition may really crystallise or unmix. VASP then calculated the cells in r²SCAN+rVV10 at one k-point, without spin. A cell counts as relaxed if no force is over 0.15 eV/Å. A learned potential proposes how the ions follow a strain or a field, and directions in which it slides are pinned. That can leave one cell's modulus a fifth too high. The moduli are Voigt's averages, an upper bound. Neighbours are counted within 0.4 Å of the sum of their covalent radii but not across four-membered rings, and their means are over the atoms other than hydrogen. The mean bond length averages each kind of bond's median, and leaves out bonds to hydrogen. The formation energy is from the elements' crystals and molecules, whose runs had their own cutoff and k-meshes, with no correction. The electrons' responses are plain r²SCAN's. The spectrum is of independent electrons on a finer mesh, with the empty bands raised by HSE06's shift. The index is at 633 nm, from ε∞ in a finite field, with that spectrum's dispersion. A defect's absorption can pull a cell's index below √ε∞.", "check_against_measurements": {"summary": "Against measurements on deposited films, at their measured densities, this method's mean error, and its root-mean-square error in a change, were: Young's modulus 15% high and 31% (9 cases, and 4 with no value); index 31% high and 76% (10 cases, and 7 with no value); dielectric constant κ 4% low and 23% (13 cases, and 1 with no value). Over amorphous materials of all sorts, they were 1% high and 2% for 50 bond lengths, and 1% high and 13% for 53 coordination numbers. The index did no better than predicting no change. No formation energy or thermal conductivity was compared.", "properties": {"Young's modulus": {"bar": "missed, with an error in a change of 31%, against a bar of 22% and 143% for predicting no change", "least_change_taken_as_resolved": "37%"}, "dielectric constant κ": {"bar": "missed, with an error in a change of 23%, against a bar of 15% and 40% for predicting no change", "least_change_taken_as_resolved": "27%"}, "mean bond length": {"bar": "missed, with an error in a change of 2.7% among films, against a bar of 2% and 22% for predicting no change", "least_change_taken_as_resolved": "4%"}, "mean coordination number": {"bar": "missed, with an error in a change of 13% (15% among films), against a bar of 10% and 69% for predicting no change", "least_change_taken_as_resolved": "17%"}}, "failed": {"refractive index": "an error in a change of 76%, against a bar of 3.5% and 18% for predicting no change"}}, "atoms_in_the_cell": {"C": 6, "N": 20, "Si": 74}, "density_g_per_cm3": 2.203, "youngs_modulus_gpa": 125.247, "mean_coordination": 3.68, "mean_bond_length_angstrom": 2.145, "formation_energy_ev_per_atom": -0.069, "pressure_gpa": -5.79, "bulk_modulus_gpa": 66.95, "shear_modulus_gpa": 52.704, "failures": [], "structure_from_the_learned_potential": {"cubic_cell_side_angstrom": 12.236, "positions_angstrom": {"C": [[1.372, 3.538, 9.371], [0.745, 3.75, 0.044], [10.592, 7.949, 7.695], [0.616, 12.002, 3.402], [1.497, 4.869, 12.081], [10.951, 8.035, 6.361]], "N": [[4.636, 5.189, 7.002], [0.817, 0.97, 10.827], [3.829, 0.732, 10.575], [2.189, 1.03, 8.28], [2.55, 3.297, 6.537], [8.81, 1.083, 11.204], [6.264, 2.288, 10.434], [6.162, 4.946, 9.513], [4.161, 3.101, 8.793], [10.926, 2.931, 10.438], [11.119, 5.23, 8.91], [3.965, 11.367, 0.709], [0.939, 6.027, 7.715], [11.229, 8.094, 5.215], [12.064, 3.288, 6.8], [0.823, 7.4, 9.81], [6.411, 11.873, 11.215], [3.291, 5.705, 9.498], [8.658, 3.566, 9.739], [3.729, 3.544, 11.359]], "Si": [[7.098, 1.194, 11.522], [3.525, 8.994, 8.481], [5.165, 9.488, 10.121], [4.674, 11.566, 11.326], [0.535, 10.3, 7.491], [9.986, 7.929, 2.175], [10.73, 4.088, 2.85], [5.358, 2.769, 4.446], [7.393, 2.407, 7.101], [1.096, 3.102, 5.557], [5.481, 7.745, 11.659], [11.861, 8.357, 3.548], [9.519, 2.049, 9.956], [9.371, 11.467, 2.119], [7.189, 7.719, 6.128], [9.798, 12.036, 11.957], [4.525, 2.339, 10.349], [3.189, 7.934, 0.111], [9.227, 6.158, 11.538], [6.745, 9.437, 4.547], [6.507, 8.103, 1.54], [11.677, 10.642, 2.742], [3.42, 9.887, 1.564], [10.958, 1.979, 6.188], [3.902, 4.119, 5.818], [7.012, 3.412, 9.299], [8.178, 11.208, 7.819], [6.729, 5.775, 11.024], [7.212, 5.995, 2.316], [2.286, 11.03, 3.385], [2.435, 5.927, 1.121], [3.398, 7.576, 4.508], [9.444, 5.722, 1.675], [4.9, 8.816, 3.134], [4.612, 4.84, 8.706], [7.526, 3.714, 5.145], [0.941, 0.841, 1.836], [2.577, 2.689, 8.182], [10.228, 9.878, 8.349], [0.368, 2.665, 10.708], [9.294, 1.14, 7.739], [4.089, 4.11, 0.782], [0.244, 4.418, 8.122], [0.341, 3.129, 1.775], [11.868, 6.793, 8.654], [9.329, 10.064, 10.678], [1.939, 12.115, 6.976], [2.452, 9.612, 5.305], [7.037, 5.898, 4.654], [1.334, 8.619, 11.012], [1.534, 6.672, 3.253], [6.309, 11.075, 6.165], [4.613, 2.28, 2.231], [2.496, 4.514, 10.527], [8.205, 9.43, 2.597], [8.637, 7.774, 8.168], [6.402, 4.442, 0.806], [12.196, 12.219, 12.064], [0.72, 4.528, 3.694], [1.823, 10.283, 9.466], [8.2, 1.086, 3.271], [0.611, 0.77, 5.113], [10.185, 8.395, 12.081], [3.318, 0.334, 1.876], [12.177, 9.837, 0.321], [5.093, 6.5, 5.882], [9.538, 2.724, 4.327], [6.849, 2.119, 1.451], [3.922, 10.623, 6.776], [10.106, 4.489, 10.096], [2.214, 0.343, 9.909], [7.147, 10.738, 10.024], [2.176, 6.838, 8.737], [6.593, 0.97, 5.273]]}}, "structure_relaxed_by_dft": {"cubic_cell_side_angstrom": 12.236, "positions_angstrom": {"C": [[1.363, 3.544, 9.355], [0.742, 3.724, 0.025], [10.657, 8.089, 7.746], [0.604, 12.011, 3.427], [1.479, 4.87, 12.076], [10.975, 8.082, 6.385]], "N": [[4.624, 5.215, 6.994], [0.818, 0.956, 10.806], [3.83, 0.714, 10.58], [2.214, 1.04, 8.277], [2.511, 3.346, 6.542], [8.825, 1.09, 11.227], [6.261, 2.278, 10.445], [6.176, 4.928, 9.507], [4.159, 3.11, 8.797], [10.926, 2.909, 10.397], [11.091, 5.245, 8.912], [3.957, 11.356, 0.718], [0.921, 6.042, 7.732], [11.23, 8.096, 5.227], [12.024, 3.279, 6.816], [0.837, 7.411, 9.821], [6.427, 11.869, 11.217], [3.292, 5.706, 9.493], [8.66, 3.52, 9.697], [3.721, 3.536, 11.362]], "Si": [[7.106, 1.195, 11.545], [3.56, 8.998, 8.464], [5.161, 9.485, 10.156], [4.685, 11.56, 11.354], [0.72, 10.308, 7.402], [9.953, 7.945, 2.159], [10.692, 4.045, 2.832], [5.303, 2.769, 4.523], [7.352, 2.348, 7.106], [1.065, 3.119, 5.576], [5.471, 7.712, 11.651], [11.85, 8.369, 3.534], [9.526, 2.005, 9.932], [9.346, 11.473, 2.121], [7.222, 7.721, 6.095], [9.819, 12.039, 11.971], [4.518, 2.34, 10.352], [3.199, 7.898, 0.102], [9.257, 6.136, 11.547], [6.7, 9.398, 4.507], [6.455, 8.087, 1.549], [11.652, 10.648, 2.765], [3.385, 9.869, 1.563], [10.93, 1.956, 6.203], [3.81, 4.237, 5.733], [7.005, 3.381, 9.288], [8.128, 11.061, 7.799], [6.733, 5.747, 11.023], [7.203, 5.986, 2.344], [2.269, 11.011, 3.394], [2.414, 5.912, 1.128], [3.375, 7.469, 4.542], [9.434, 5.722, 1.675], [4.833, 8.765, 3.154], [4.614, 4.842, 8.688], [7.496, 3.694, 5.171], [0.957, 0.82, 1.836], [2.577, 2.716, 8.17], [10.646, 10.007, 8.368], [0.371, 2.664, 10.681], [9.273, 1.053, 7.747], [4.088, 4.082, 0.793], [0.226, 4.422, 8.122], [0.321, 3.101, 1.761], [11.856, 6.804, 8.683], [9.376, 10.07, 10.678], [2.037, 12.175, 6.927], [2.455, 9.551, 5.301], [7.03, 5.89, 4.68], [1.364, 8.618, 11.02], [1.515, 6.622, 3.276], [6.286, 11.048, 6.102], [4.616, 2.275, 2.275], [2.483, 4.515, 10.526], [8.157, 9.427, 2.566], [8.621, 8.412, 8.023], [6.409, 4.431, 0.83], [12.21, 12.219, 12.063], [0.665, 4.486, 3.693], [1.854, 10.27, 9.467], [8.179, 1.056, 3.301], [0.598, 0.803, 5.117], [10.207, 8.373, 12.048], [3.332, 0.324, 1.902], [12.219, 9.834, 0.342], [5.106, 6.552, 5.937], [9.507, 2.707, 4.331], [6.845, 2.109, 1.481], [3.949, 10.613, 6.728], [10.092, 4.464, 10.091], [2.218, 0.341, 9.897], [7.179, 10.71, 10.046], [2.179, 6.833, 8.738], [6.538, 0.96, 5.275]]}}, "run_times": ["melt and quenches on learned NEPs in LAMMPS, and an anneal on PET-MAD-S 1.6, 6 runs (100 atoms): 2,458 to 5,082 s each on 4 vCPUs (AMD EPYC, Intel Xeon).", "r²SCAN+rVV10 relaxation in VASP, 6 runs (100 atoms): 558 to 1,725 s each on 16 vCPUs (AMD EPYC).", "r²SCAN response to a field in VASP, 3 runs (100 atoms): 2,078 to 3,161 s each on 16 vCPUs (AMD EPYC, Intel Xeon).", "r²SCAN+rVV10 force constants in VASP, 3 runs (100 atoms): 512 to 1,082 s each on 16 vCPUs (AMD EPYC, Intel Xeon).", "r²SCAN+rVV10 elastic constants in VASP, 6 runs (100 atoms): 999 to 1,986 s each on 16 vCPUs (AMD EPYC, Intel Xeon).", "HSE06 levels in VASP, 4 runs (100 atoms): 121 to 186 s each on 16 vCPUs (AMD EPYC, Intel Xeon).", "r²SCAN optical spectrum in VASP, 4 runs (100 atoms): 441 to 800 s each on 16 vCPUs (AMD EPYC, Intel Xeon).", "r²SCAN response to a field in VASP, with no result: 96 s on 16 vCPUs (Intel Xeon).", "r²SCAN response to a field in VASP (again, by damped steps, as the Born charges had missed their sum rule) (100 atoms): 6,663 s on 16 vCPUs (AMD EPYC)."]}